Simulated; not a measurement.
{"formula": "LiGdP4O12", "space_group": "C2/c", "property": "phonon spectrum", "method": {"name": "harmonic phonons by finite displacements in r²SCAN", "program": "The DFT code for the forces and phonopy 4.13 for the interpolation, with our own scripts for the force constants and sums", "known_error": "In our tests of r²SCAN on magnetic insulators, mostly with a U, the highest optical frequency at Γ, without any longitudinal shift, was typically 1% from the measured one and at worst 35% (17 crystals), and the entropy, which lacks the spins' part, up to 22% too low (4)."}, "notes": ["The force constants are from frozen waves at 6 distinct wavevectors, on a superlattice that is at least 14 Å across.", "The LO–TO splitting is from Born charges and ε∞ found by perturbation theory with PBEsol, on the crystal as relaxed in PBEsol, so the longitudinal modes and the highest frequency are less sure than the rest.", "The optical frequencies at Γ are without the shift of the longitudinal modes.", "The sums over the modes are given whether or not the crystal survives to each temperature, and leave out anharmonicity, thermal expansion and the spins' part.", "An instability between the calculated wavevectors could be missed, as could a weak one to a uniform strain.", "The Debye temperature is that of a Debye spectrum with the same mean frequency, and can lie far from the usual one, which rests on the sound waves.", "The dispersion's lines are in the reciprocal axes of the conventional cell, and run from Γ up to the wave that doubles the primitive cell. A point with * is interpolated, which is least sure for the lowest branches, and can make a real mode imaginary. At ζ = 0 the longitudinal modes have their shift for that direction. Only the lowest and the highest modes are listed, and … stands for the rest.", "Wavevectors q are in the reciprocal axes of the conventional cell.", "The remaining notes are on the crystal's structure and ground state.", "The gap in r²SCAN is typically 20 to 30% too narrow, by our tests.", "r²SCAN can choose the wrong magnetic order, or give one to a crystal that really has none."], "caution": "The crystal's structure or ground state is in some doubt; see the notes after the results.", "structure": {"cell": {"a": 16.359, "b": 7.04, "c": 9.668, "beta": 126.28}, "sites": [["Li", "4e", 0, 0.2048, 0.25], ["Gd", "4e", 0, 0.7018, 0.25], ["P", "8f", 0.1377, 0.0549, 0.614], ["P", "8f", 0.1471, 0.3464, 0.1973], ["O", "8f", 0.0649, 0.0049, 0.4277], ["O", "8f", 0.0716, 0.41, 0.2269], ["O", "8f", 0.1136, 0.2187, 0.6815], ["O", "8f", 0.1289, 0.3846, 0.03], ["O", "8f", 0.1579, 0.1219, 0.233], ["O", "8f", 0.2445, 0.082, 0.6456]], "relaxed_in": "r²SCAN", "starting_structure": "a calculated one from the Materials Project"}, "values": {"has_imaginary_modes": false, "highest_frequency_cm-1": 1342, "optical_frequencies_at_gamma_cm-1": [69, 77, 89, 97, 109, 116, 122, 122, 126, 131, 133, 148, 149, 149, 160, 163, 163, 171, 173, 178, 186, 195, 197, 199, 210, 221, 221, 261, 275, 280, 282, 305, 308, 314, 318, 322, 335, 335, 335, 343, 357, 357, 382, 385, 388, 390, 394, 398, 400, 414, 427, 432, 434, 447, 452, 452, 464, 472, 474, 497, 505, 507, 511, 523, 525, 539, 563, 571, 575, 591, 592, 596, 596, 679, 693, 720, 726, 750, 767, 796, 807, 917, 917, 1002, 1007, 1032, 1044, 1067, 1068, 1076, 1081, 1099, 1104, 1118, 1125, 1157, 1175, 1215, 1219, 1224, 1238, 1242, 1242, 1253, 1320], "highest_longitudinal_frequency_at_gamma_cm-1": 1330, "frequencies_at_zone_boundary_cm-1": {"q = (0, 0, 1/2)": [51, 51, 60, 60, 93, 93, 102, 102, 119, 119, 128, 128, 128, 128, 139, 139, 164, 164, 167, 167, 170, 170, 174, 174, 199, 199, 207, 207, 219, 219, 271, 271, 286, 286, 307, 307, 317, 317, 323, 323, 336, 336, 356, 356, 368, 368, 382, 382, 392, 392, 409, 409, 424, 424, 436, 436, 443, 443, 465, 465, 469, 469, 504, 504, 518, 518, 521, 521, 555, 555, 572, 572, 590, 590, 597, 597, 687, 687, 726, 726, 760, 760, 803, 803, 917, 917, 1009, 1009, 1056, 1056, 1062, 1062, 1074, 1074, 1110, 1110, 1125, 1125, 1163, 1163, 1220, 1220, 1228, 1228, 1250, 1250, 1316, 1316], "q = (1, 0, 0)": [59, 73, 73, 83, 100, 101, 101, 101, 108, 111, 120, 121, 126, 131, 132, 134, 142, 157, 163, 164, 170, 174, 186, 190, 193, 202, 203, 212, 217, 220, 272, 275, 279, 286, 302, 308, 317, 324, 325, 330, 339, 343, 352, 356, 364, 378, 378, 385, 395, 405, 406, 411, 419, 425, 431, 438, 445, 445, 460, 464, 469, 471, 497, 506, 507, 511, 519, 528, 551, 569, 571, 572, 589, 591, 592, 605, 687, 692, 724, 725, 751, 770, 797, 807, 917, 917, 1007, 1016, 1029, 1056, 1056, 1070, 1072, 1099, 1112, 1118, 1130, 1150, 1173, 1193, 1216, 1219, 1225, 1236, 1237, 1242, 1243, 1342], "q = (1, 0, 1/2)": [59, 59, 69, 69, 91, 91, 97, 97, 104, 104, 120, 120, 131, 131, 148, 148, 153, 153, 164, 164, 173, 173, 185, 185, 200, 200, 208, 208, 221, 221, 267, 267, 280, 280, 314, 314, 317, 317, 332, 332, 335, 335, 349, 349, 367, 367, 388, 388, 393, 393, 407, 407, 432, 432, 434, 434, 440, 440, 460, 460, 472, 472, 504, 504, 516, 516, 526, 526, 547, 547, 576, 576, 590, 590, 599, 599, 687, 687, 724, 724, 764, 764, 802, 802, 917, 917, 1008, 1008, 1054, 1054, 1065, 1065, 1076, 1076, 1103, 1103, 1128, 1128, 1165, 1165, 1220, 1220, 1232, 1232, 1242, 1242, 1321, 1321], "q = (1/2, 1/2, 1/2)": [67, 72, 76, 86, 96, 99, 101, 107, 114, 118, 122, 122, 125, 134, 140, 145, 151, 155, 160, 165, 168, 175, 178, 193, 194, 198, 202, 210, 215, 217, 265, 267, 274, 290, 310, 310, 316, 321, 323, 326, 335, 340, 343, 355, 357, 357, 385, 392, 396, 398, 400, 410, 422, 423, 430, 432, 434, 437, 462, 466, 475, 479, 494, 505, 527, 529, 534, 544, 554, 561, 567, 576, 592, 599, 599, 604, 695, 696, 706, 708, 781, 783, 786, 790, 956, 956, 971, 973, 1062, 1064, 1074, 1079, 1082, 1082, 1090, 1094, 1140, 1148, 1153, 1157, 1222, 1222, 1232, 1235, 1251, 1253, 1287, 1303], "q = (1/2, 1/2, 0)": [71, 73, 77, 84, 90, 99, 106, 111, 115, 116, 121, 125, 126, 130, 134, 141, 148, 158, 159, 170, 171, 175, 185, 188, 192, 199, 199, 208, 214, 218, 268, 274, 275, 284, 309, 310, 315, 320, 325, 326, 334, 335, 351, 352, 354, 365, 381, 391, 393, 399, 401, 410, 424, 425, 426, 433, 433, 435, 457, 466, 478, 484, 492, 507, 525, 533, 534, 537, 557, 560, 570, 577, 592, 598, 602, 604, 696, 696, 708, 710, 775, 778, 791, 792, 954, 959, 963, 979, 1061, 1064, 1077, 1078, 1082, 1083, 1090, 1118, 1141, 1146, 1153, 1158, 1217, 1222, 1227, 1238, 1242, 1242, 1292, 1304]}, "dispersion_cm-1": {"(ζ, 0, 0)": {"ζ = 0": [0, 0, 0, 69, 77, 89, 97, 109, 116, 122, 122, 126, 131, 136, 148, 149, 150, "…", 1239, 1242, 1242, 1253, 1320], "ζ = 1/2*": [39, 41, 69, 76, 89, 94, 96, 104, 110, 118, 121, 126, 128, 131, 139, "…", 1238, 1238, 1242, 1247, 1332], "ζ = 1": [59, 73, 73, 83, 100, 101, 101, 101, 108, 111, 120, 121, 125, 131, 132, "…", 1236, 1237, 1242, 1243, 1342]}, "(0, ζ, 0)": {"ζ = 0": [0, 0, 0, 69, 77, 89, 97, 109, 116, 122, 122, 131, 132, 133, 149, 149, 156, 160, "…", 1238, 1242, 1253, 1276, 1321], "ζ = 1/2*": [57, 69, 83, 84, 89, 102, 104, 106, 115, 119, 120, 124, 129, 134, 135, "…", 1238, 1242, 1245, 1287, 1307], "ζ = 1": [59, 73, 73, 83, 100, 101, 101, 101, 108, 111, 120, 121, 125, 131, 132, "…", 1236, 1237, 1242, 1243, 1342]}, "(0, 0, ζ)": {"ζ = 0": [0, 0, 0, 69, 77, 89, 97, 109, 116, 122, 122, 126, 131, 137, 148, 149, 151, "…", 1242, 1242, 1253, 1309, 1320], "ζ = 1/4*": [28, 30, 56, 70, 77, 93, 97, 102, 121, 121, 121, 125, 131, 135, 139, "…", 1236, 1244, 1253, 1311, 1319], "ζ = 1/2": [51, 51, 60, 60, 93, 93, 102, 102, 119, 119, 128, 128, 128, 128, 139, 139, 164, 164, 167, 167, 170, 170, 174, 174, 199, 199, 207, 207, 219, 219, "…", 1163, 1163, 1220, 1220, 1228, 1228, 1250, 1250, 1316, 1316]}}, "density_of_states": {"bin_width_cm-1": 100, "percent_of_modes": [6, 18, 7, 15, 12, 11, 3, 5, 1, 3, 7, 5, 6, 1]}, "mean_frequency_cm-1": 528, "mean_frequency_by_element_cm-1": {"Li": 397, "Gd": 129, "P": 644, "O": 533}, "debye_temperature_of_the_mean_frequency_K": 1012, "widest_gap_cm-1": 107, "branch_groups": [{"branches": 30, "range_cm-1": [0, 226], "kinetic_energy_percent": {"O": 62, "Gd": 19, "P": 18}}, {"branches": 4, "range_cm-1": [261, 294], "kinetic_energy_percent": {"O": 80, "P": 12}}, {"branches": 42, "range_cm-1": [302, 606], "kinetic_energy_percent": {"O": 70, "P": 17, "Li": 13}}, {"branches": 4, "range_cm-1": [679, 730], "kinetic_energy_percent": {"O": 57, "P": 43}}, {"branches": 4, "range_cm-1": [750, 809], "kinetic_energy_percent": {"P": 61, "O": 38}}, {"branches": 4, "range_cm-1": [916, 1016], "kinetic_energy_percent": {"O": 82, "P": 18}}, {"branches": 12, "range_cm-1": [1029, 1193], "kinetic_energy_percent": {"O": 78, "P": 22}}, {"branches": 8, "range_cm-1": [1215, 1342], "kinetic_energy_percent": {"O": 55, "P": 45}}], "zero_point_energy_meV_per_atom": 98.1, "vibrational_free_energy_meV_per_atom": {"50 K": 98, "100 K": 97, "200 K": 89, "298 K": 76, "600 K": 6, "1000 K": -137}, "vibrational_entropy_J_per_K_mol_atoms": {"50 K": 1.1, "100 K": 3.9, "200 K": 10.0, "298 K": 15.5, "600 K": 28.5, "1000 K": 39.9}, "isochoric_heat_capacity_J_per_K_mol_atoms": {"50 K": 2.4, "100 K": 6.1, "200 K": 11.9, "298 K": 15.6, "600 K": 21.1, "1000 K": 23.3}, "isochoric_specific_heat_at_298_K_J_per_g_K": 0.584, "mean_on_site_force_constant_N_per_m": {"Li": 69, "Gd": 207, "P": 1041, "O": 393}, "rms_displacement_along_one_axis_at_298_K_Å": {"Li": 0.114, "Gd": 0.075, "P": 0.076, "O": 0.101}, "rms_displacement_along_one_axis_at_0_K_Å": {"Li": 0.083, "Gd": 0.032, "P": 0.041, "O": 0.059}, "rms_displacement_by_axis_at_298_K_Å": {"Li": {"a": 0.121, "b": 0.101, "c": 0.116}, "Gd": {"a": 0.076, "b": 0.074, "c": 0.075}, "P": {"a": 0.073, "b": 0.076, "c": 0.08}, "O": {"a": 0.101, "b": 0.099, "c": 0.101}}}, "ground_state": {"method": "r²SCAN", "program": "dft", "energy_above_hull_meV_per_atom": 0, "magnetic_order": "ferromagnetic", "kind_of_order_is_decided_in_this_method": false}, "notes_on_the_results": {"notes": ["The zone's boundary is listed only where a wave doubles the cell. The softest mode there has 42% of its kinetic energy on O, 31% on Gd and 25% on P, and moves the atoms mostly along b. O moves furthest.", "The forces are those of its calculated ferromagnetic order at 0 K.", "The remaining notes are on the crystal's structure and ground state.", "The magnetic order is undecided, since the lowest states are too close to rank with confidence."]}, "run_times": {"this_property": ["r²SCAN single point, 247 runs (spin-polarised): from 20 s (36 atoms, 32 k-points) to 80 s (72 atoms, 16 k-points) on 16 vCPUs (AMD EPYC), summing to 3.3 h.", "PBEsol single point (36 atoms, 24 k-points, spin-polarised): 22 s on 4 vCPUs (AMD EPYC).", "PBEsol single point (36 atoms, 96 k-points, spin-polarised): 22 s on 16 vCPUs (AMD EPYC).", "PBEsol relaxation (36 atoms, 24 k-points, spin-polarised, 7 steps): 16 s on 16 vCPUs (AMD EPYC).", "PBEsol single point with band energies, 2 runs (36 atoms, 96 k-points, spin-polarised): 35 s (bands at 21 k-points) and 67 s (bands at 78 k-points) on 16 vCPUs (AMD EPYC).", "PBEsol DFPT permittivity and Born charges with their ground state (36 atoms, 24 k-points, further k-points of its own for the field's response, spin-polarised): 56 s on 16 vCPUs (AMD EPYC).", "phonopy, phonon spectrum and thermal properties from given force constants (36 atoms): 49 s on 4 vCPUs (Intel Xeon).", "phonopy, phonon density of states from given force constants (36 atoms): 18 s on 4 vCPUs (Intel Xeon).", "phonopy, phonon dispersion from given force constants (36 atoms): 3 s on 4 vCPUs (Intel Xeon).", "Together these used 53 vCPU-hours."]}}